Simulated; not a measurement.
{"series": "CH3C(C)OH* → CH2C(C)OH* + H*, on the clean faces of conductors", "what_changes": "the face", "about": "These values are gathered from the members' own records, and the series may have further members that aren't given here. A pair of members is compared in the methods that have both. The methods disagree on it if two put it in opposite orders, each by more than any stated margin, and it's otherwise too close to tell if one is within that margin. Signs are counted likewise. A percentage is null where the mean size is within the margin. Agreement between methods doesn't show that they're right.", "quantities": [{"quantity": "the reaction's energy, in eV", "methods_and_checks": ["Plane-wave PAW DFT. rev-vdW-DF2 made the structures and vibrations, from starts that learned potentials proposed, and r²SCAN+rVV10, optB88-vdW and RPBE are single points on those structures. optB88-vdW is close kin to rev-vdW-DF2, so their agreement shows little, and RPBE has no dispersion, so it binds large fragments too weakly. A star marks what is adsorbed. Each fragment is alone in its cell on a clean face, where a film that grows is crowded and rough. Energies are electronic, with no zero-point energy unless they say so. Against 9 binding energies of H, O and small molecules on Ru, Rh and Ir, derived from measurements, the mean absolute error was 0.33 eV (29% of the mean size) in rev-vdW-DF2, 0.49 (43%) in r²SCAN+rVV10, 0.33 (29%) in optB88-vdW and 0.29 (25%) in RPBE. In rev-vdW-DF2, all of them were too strong. RPBE's error is mostly that of NH₃ and two alkanes, which it binds too weakly or not at all. In rev-vdW-DF2, 7 differences between them of over 0.2 eV (0.61 on average) were 25% off, and 100% had the right sign. So rev-vdW-DF2 missed our pass mark (0.2 eV and 25%, with differences under 50% off and 85% right in sign). Trends between faces are barely tested. No measured case had a halogen, a precursor or a large ligand, or was on Mo or a compound."], "members": [{"member": "Cu(111)", "rev-vdW-DF2": 1.07, "r²SCAN+rVV10": 1.03, "optB88-vdW": 1.09, "RPBE": 1.11}, {"member": "Ir(100)", "rev-vdW-DF2": 0.04, "r²SCAN+rVV10": -0.1, "optB88-vdW": 0.1, "RPBE": 0.25}, {"member": "Ir(211)", "rev-vdW-DF2": -0.41, "r²SCAN+rVV10": -0.66, "optB88-vdW": -0.21, "RPBE": -0.03}, {"member": "Rh(211)", "rev-vdW-DF2": -0.32, "r²SCAN+rVV10": -0.39, "optB88-vdW": -0.32, "RPBE": -0.13}], "agreement": {"margin": 0.05, "all methods but RPBE": {"on_each_member's_sign": {"agree": 3, "disagree": 1}, "on_each_pair's_order": {"agree": 5, "disagree": 1}}, "all methods": {"on_each_member's_sign": {"agree": 2, "disagree": 1, "too_close_to_tell": 1}, "on_each_pair's_order": {"agree": 5, "disagree": 1}}, "r²SCAN+rVV10 against rev-vdW-DF2": {"on_each_member's_sign": {"agree": 3, "disagree": 0, "too_close_to_tell": 1}, "on_each_pair's_order": {"agree": 6, "disagree": 0}, "mean_difference": -0.125, "mean_absolute_difference_as_percent_of_the_mean_size": 27.2, "mean_absolute_difference_in_changes_between_members_as_percent_of_their_mean_size": 14.6}, "optB88-vdW against rev-vdW-DF2": {"on_each_member's_sign": {"agree": 3, "disagree": 0, "too_close_to_tell": 1}, "on_each_pair's_order": {"agree": 5, "disagree": 1}, "mean_difference": 0.07, "mean_absolute_difference_as_percent_of_the_mean_size": 15.2, "mean_absolute_difference_in_changes_between_members_as_percent_of_their_mean_size": 13.3}, "RPBE against rev-vdW-DF2": {"on_each_member's_sign": {"agree": 2, "disagree": 0, "too_close_to_tell": 2}, "on_each_pair's_order": {"agree": 5, "disagree": 1}, "mean_difference": 0.205, "mean_absolute_difference_as_percent_of_the_mean_size": 44.6, "mean_absolute_difference_in_changes_between_members_as_percent_of_their_mean_size": 21.7}}}, {"quantity": "the barrier, as the rise from the reactants to the highest of them, the top and the products, in eV", "methods_and_checks": ["Plane-wave PAW DFT. rev-vdW-DF2 made the structures and vibrations, from starts that learned potentials proposed, and r²SCAN+rVV10, optB88-vdW and RPBE are single points on those structures. optB88-vdW is close kin to rev-vdW-DF2, so their agreement shows little, and RPBE has no dispersion, so it binds large fragments too weakly. A star marks what is adsorbed. Each fragment is alone in its cell on a clean face, where a film that grows is crowded and rough. Energies are electronic, with no zero-point energy unless they say so. Against 15 barriers of small molecules on Ru, Rh, Ir and NiAl, derived from measurements (three are those of functionals that match molecular beams, one of them RPBE), the mean absolute error was 0.41 eV (46% of the mean size) in rev-vdW-DF2, 0.50 (55%) in r²SCAN+rVV10, 0.35 (39%) in optB88-vdW and 0.16 (18%) in RPBE. On average rev-vdW-DF2 put the 7 from the gas 0.56 eV (77%) too low, the 5 splittings on the surface 0.29 eV (31%) too low and the 3 recombinations 0.28 eV (22%) too high. In rev-vdW-DF2, 29 differences between them of over 0.2 eV (0.87 on average) were 58% off, and 86% had the right sign. So rev-vdW-DF2 missed our pass mark (0.2 eV and 25%, with differences under 50% off and 85% right in sign). RPBE met it. Trends between faces are barely tested. No measured case had a halogen, a precursor or a large ligand, or was on Mo or a silicide."], "members": [{"member": "Cu(111)", "rev-vdW-DF2": 1.69, "r²SCAN+rVV10": 1.64, "optB88-vdW": 1.75, "RPBE": 1.97}, {"member": "Ir(100)", "rev-vdW-DF2": 0.96, "r²SCAN+rVV10": 0.92, "optB88-vdW": 1.06, "RPBE": 1.16}, {"member": "Ir(211)", "rev-vdW-DF2": 0.64, "r²SCAN+rVV10": 0.54, "optB88-vdW": 0.8, "RPBE": 0.95}, {"member": "Rh(211)", "rev-vdW-DF2": 0.36, "r²SCAN+rVV10": 0.29, "optB88-vdW": 0.42, "RPBE": 0.58}], "agreement": {"margin": 0.05, "all methods but RPBE": {"on_each_member's_sign": {"agree": 4, "disagree": 0}, "on_each_pair's_order": {"agree": 6, "disagree": 0}}, "all methods": {"on_each_member's_sign": {"agree": 4, "disagree": 0}, "on_each_pair's_order": {"agree": 6, "disagree": 0}}, "r²SCAN+rVV10 against rev-vdW-DF2": {"on_each_member's_sign": {"agree": 4, "disagree": 0}, "on_each_pair's_order": {"agree": 6, "disagree": 0}, "mean_difference": -0.065, "mean_absolute_difference_as_percent_of_the_mean_size": 7.1, "mean_absolute_difference_in_changes_between_members_as_percent_of_their_mean_size": 4.6}, "optB88-vdW against rev-vdW-DF2": {"on_each_member's_sign": {"agree": 4, "disagree": 0}, "on_each_pair's_order": {"agree": 6, "disagree": 0}, "mean_difference": 0.095, "mean_absolute_difference_as_percent_of_the_mean_size": 10.4, "mean_absolute_difference_in_changes_between_members_as_percent_of_their_mean_size": 7.9}, "RPBE against rev-vdW-DF2": {"on_each_member's_sign": {"agree": 4, "disagree": 0}, "on_each_pair's_order": {"agree": 6, "disagree": 0}, "mean_difference": 0.252, "mean_absolute_difference_as_percent_of_the_mean_size": 27.7, "mean_absolute_difference_in_changes_between_members_as_percent_of_their_mean_size": 9.0}}}]}